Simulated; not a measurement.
{"material": "amorphous Hf₅₃Ta₂₅Si₂₂ oxide", "family": "amorphous high-κ oxides", "design": {"base": "Hf", "second": "Si", "second_percent": 22, "third": "Ta", "third_percent": 25, "fourth": null, "fourth_percent": 0, "nitrogen": 0}, "nominal_atomic_percent": {"Hf": 16.96, "O": 68.0, "Si": 7.04, "Ta": 8.0}, "method": "One cell of this glass, which learned potentials quenched from the melt and DFT then relaxed. One cell's values scatter about the glass's. Springs kept the hot anions from pairing. So fast a quench leaves more disorder than a real glass has, and the composition may really crystallise or unmix. VASP then calculated the cells in r²SCAN+rVV10 at one k-point, without spin. A learned potential proposes how the ions follow a strain or a field, and directions in which it slides are pinned. That can leave one cell's modulus a fifth too high. The moduli are Voigt's averages, an upper bound. Neighbours are counted within 1.32 times the cation's usual distance to its three nearest anions, and their means are over the cations. The mean bond length averages each kind of bond's median. The formation energy is from the elements' crystals and molecules, with no correction. The electrons' responses are plain r²SCAN's. The spectrum is of independent electrons on a finer mesh, with the empty bands raised by HSE06's shift. Tauc's line is fitted where α is 30,000 to 200,000 per cm, and no gap is given where it ends well below the cells' lowest transitions. The index is at 633 nm, from ε∞ in a finite field, with that spectrum's dispersion.", "check_against_measurements": {"summary": "Against measurements on dense films and bulk glasses of oxides and oxynitrides, this method's mean error, and its root-mean-square error in a change, were: density 1% low and 5% (45 cases); Young's modulus 18% low and 21% (29 cases); index 1% high and 3% (34 cases); dielectric constant κ 3% low and 37% (76 cases); Tauc gap 13% low and 23% (31 cases, and 1 with no value). Over amorphous materials of all sorts, they were 1% high and 2% for 50 bond lengths, and 1% high and 13% for 53 coordination numbers. No formation energy or thermal conductivity was compared.", "properties": {"density": {"bar": "met", "least_change_taken_as_resolved": "12%"}, "Young's modulus": {"bar": "missed, with an error in a change of 21% (23% among films), against a bar of 11% and 64% for predicting no change", "least_change_taken_as_resolved": "26%"}, "refractive index": {"bar": "missed, with an error in a change of 4.1% among films, against a bar of 3.5% and 19% for predicting no change", "least_change_taken_as_resolved": "7%"}, "dielectric constant κ": {"bar": "missed, with an error in a change of 37% (45% among films), against a bar of 15% and 90% for predicting no change", "least_change_taken_as_resolved": "57%"}, "Tauc gap": {"bar": "missed, with an error in a change of 23%, against a bar of 9% and 39% for predicting no change", "least_change_taken_as_resolved": "26%"}, "mean bond length": {"bar": "missed, with an error in a change of 2.7% among films, against a bar of 2% and 22% for predicting no change", "least_change_taken_as_resolved": "4%"}, "mean coordination number": {"bar": "missed, with an error in a change of 13% (15% among films), against a bar of 10% and 69% for predicting no change", "least_change_taken_as_resolved": "17%"}}}, "atoms_in_the_cell": {"Hf": 17, "O": 68, "Si": 7, "Ta": 8}, "density_g_per_cm3": 7.357, "youngs_modulus_gpa": 110.527, "mean_coordination": 5.625, "mean_bond_length_angstrom": 1.997, "formation_energy_ev_per_atom": -3.355, "bulk_modulus_gpa": 91.018, "shear_modulus_gpa": 42.589, "failures": [], "structure_from_the_learned_potential": {"cubic_cell_side_angstrom": 10.932, "positions_angstrom": {"Hf": [[9.148, 4.357, 3.98], [1.96, 1.352, 1.257], [4.354, 6.19, 5.77], [0.98, 5.096, 1.436], [10.373, 1.713, 6.952], [4.402, 10.753, 7.909], [7.762, 7.126, 5.173], [5.102, 8.985, 4.736], [4.399, 0.821, 3.562], [6.961, 10.236, 9.631], [3.443, 2.927, 7.013], [4.438, 9.702, 0.938], [3.03, 6.35, 9.406], [2.22, 10.319, 5.824], [0.801, 2.248, 3.98], [4.786, 1.951, 10.573], [7.612, 9.7, 2.435]], "O": [[2.733, 4.249, 8.645], [2.812, 2.745, 10.849], [5.407, 10.099, 2.72], [9.332, 7.851, 6.042], [1.49, 2.298, 7.596], [2.351, 10.271, 0.7], [2.822, 8.46, 9.743], [0.517, 4.5, 10.221], [1.284, 3.211, 2.114], [4.585, 10.778, 10.007], [7.847, 5.917, 0.303], [5.104, 4.156, 6.677], [6.897, 2.597, 5.487], [4.035, 9.387, 6.508], [2.407, 1.254, 3.282], [5.706, 8.903, 8.641], [4.367, 6.684, 7.828], [10.435, 3.247, 5.515], [10.382, 2.486, 8.957], [8.398, 1.838, 7.671], [0.075, 0.866, 1.94], [6.78, 1.459, 10.121], [6.491, 9.589, 0.52], [8.488, 6.363, 3.417], [9.27, 9.606, 3.791], [9.746, 2.503, 3.244], [8.25, 0.61, 2.091], [3.706, 8.046, 1.627], [6.336, 0.344, 7.788], [6.888, 8.417, 3.861], [9.257, 2.422, 0.52], [2.287, 10.543, 8.056], [4.175, 0.94, 1.392], [8.941, 0.236, 9.839], [8.687, 8.39, 1.453], [2.738, 5.824, 0.412], [10.737, 5.615, 4.666], [1.117, 6.744, 8.943], [8.397, 8.995, 8.938], [5.9, 0.226, 4.926], [10.021, 4.863, 2.206], [0.802, 0.868, 5.476], [4.88, 6.871, 10.198], [2.186, 5.978, 2.75], [3.365, 10.083, 4.212], [5.976, 7.425, 6.031], [3.669, 1.111, 6.199], [4.205, 1.945, 8.593], [7.793, 5.019, 5.663], [0.007, 9.346, 9.778], [7.786, 9.831, 6.146], [9.457, 6.126, 9.25], [2.056, 3.46, 5.22], [1.229, 1.059, 10.146], [7.869, 4.03, 9.43], [4.794, 2.767, 3.423], [7.461, 3.941, 2.911], [2.394, 5.888, 6.216], [4.815, 5.729, 2.099], [0.686, 9.149, 5.585], [10.811, 6.755, 0.838], [10.23, 10.569, 7.565], [3.988, 7.431, 4.347], [5.571, 3.398, 0.751], [9.166, 0.8, 5.498], [5.576, 5.006, 4.489], [6.956, 6.441, 8.667], [0.037, 4.794, 7.627]], "Si": [[3.419, 6.487, 1.814], [7.969, 5.64, 9.63], [6.397, 4.1, 5.616], [5.571, 7.292, 8.808], [9.525, 1.564, 1.897], [9.668, 9.963, 8.98], [0.017, 5.625, 9.034]], "Ta": [[7.329, 0.739, 6.162], [1.765, 9.95, 9.814], [5.676, 4.101, 2.487], [0.875, 4.87, 5.919], [8.525, 2.262, 9.677], [1.41, 2.891, 9.406], [9.752, 9.641, 5.545], [9.112, 6.588, 1.549]]}}, "structure_relaxed_by_dft": {"cubic_cell_side_angstrom": 10.918, "positions_angstrom": {"Hf": [[9.136, 4.354, 3.987], [1.965, 1.351, 1.262], [4.357, 6.18, 5.776], [0.96, 5.098, 1.439], [10.379, 1.703, 6.947], [4.391, 10.742, 7.893], [7.759, 7.15, 5.18], [5.088, 8.971, 4.716], [4.4, 0.818, 3.551], [6.951, 10.232, 9.611], [3.438, 2.926, 6.993], [4.421, 9.678, 0.915], [3.033, 6.351, 9.413], [2.217, 10.3, 5.816], [0.804, 2.238, 3.97], [4.782, 1.947, 10.557], [7.572, 9.684, 2.42]], "O": [[2.729, 4.248, 8.631], [2.812, 2.733, 10.827], [5.389, 10.072, 2.708], [9.347, 7.84, 6.056], [1.498, 2.284, 7.585], [2.35, 10.265, 0.703], [2.841, 8.458, 9.742], [0.516, 4.508, 10.218], [1.279, 3.205, 2.102], [4.584, 10.774, 9.983], [7.82, 5.894, 0.312], [5.11, 4.151, 6.677], [6.911, 2.593, 5.469], [4.026, 9.37, 6.495], [2.412, 1.26, 3.278], [5.694, 8.903, 8.625], [4.365, 6.673, 7.83], [10.429, 3.241, 5.516], [10.377, 2.484, 8.946], [8.399, 1.814, 7.656], [0.075, 0.867, 1.941], [6.771, 1.454, 10.101], [6.474, 9.586, 0.514], [8.49, 6.365, 3.434], [9.252, 9.566, 3.767], [9.731, 2.503, 3.25], [8.228, 0.612, 2.11], [3.674, 8.05, 1.651], [6.328, 0.337, 7.766], [6.868, 8.396, 3.84], [9.235, 2.412, 0.52], [2.279, 10.528, 8.034], [4.179, 0.938, 1.385], [8.935, 0.232, 9.815], [8.646, 8.38, 1.434], [2.731, 5.826, 0.426], [10.729, 5.614, 4.65], [1.127, 6.75, 8.943], [8.378, 8.973, 8.921], [5.898, 0.222, 4.908], [9.996, 4.851, 2.202], [0.802, 0.865, 5.473], [4.882, 6.894, 10.207], [2.158, 5.968, 2.767], [3.359, 10.08, 4.201], [5.964, 7.426, 6.026], [3.667, 1.115, 6.176], [4.194, 1.944, 8.574], [7.786, 5.029, 5.665], [0.004, 9.316, 9.784], [7.778, 9.793, 6.123], [9.443, 6.129, 9.249], [2.057, 3.446, 5.218], [1.228, 1.051, 10.127], [7.865, 4.023, 9.4], [4.785, 2.77, 3.405], [7.46, 3.951, 2.904], [2.402, 5.867, 6.23], [4.797, 5.736, 2.107], [0.701, 9.119, 5.544], [10.793, 6.759, 0.849], [10.229, 10.547, 7.558], [3.976, 7.407, 4.344], [5.554, 3.406, 0.737], [9.174, 0.779, 5.482], [5.569, 4.996, 4.486], [6.94, 6.428, 8.658], [0.039, 4.789, 7.631]], "Si": [[3.395, 6.492, 1.842], [7.955, 5.633, 9.623], [6.401, 4.095, 5.613], [5.567, 7.294, 8.803], [9.507, 1.563, 1.902], [9.659, 9.929, 8.968], [0.018, 5.634, 9.031]], "Ta": [[7.33, 0.727, 6.151], [1.757, 9.945, 9.805], [5.671, 4.109, 2.479], [0.873, 4.864, 5.913], [8.515, 2.253, 9.656], [1.408, 2.897, 9.394], [9.76, 9.626, 5.515], [9.088, 6.583, 1.558]]}}, "run_times": ["melt and quench on the learned potential PET-MAD-S 1.6, 6 runs (100 atoms): 3,457 to 8,215 s each on 4 vCPUs (AMD EPYC, Intel Xeon).", "r²SCAN+rVV10 relaxation in VASP, 6 runs (100 atoms): 339 to 1,239 s each on 16 vCPUs (AMD EPYC, Intel Xeon).", "r²SCAN response to a field in VASP, 4 runs (100 atoms): 1,122 to 2,205 s each on 16 vCPUs (AMD EPYC, Intel Xeon).", "r²SCAN+rVV10 force constants in VASP, 4 runs (100 atoms): 500 to 750 s each on 16 vCPUs (AMD EPYC, Intel Xeon).", "r²SCAN+rVV10 elastic constants in VASP, 6 runs (100 atoms): 947 to 1,450 s each on 16 vCPUs (AMD EPYC, Intel Xeon).", "HSE06 levels in VASP, 4 runs (100 atoms): 115 to 395 s each on 16 vCPUs (AMD EPYC, Intel Xeon).", "r²SCAN optical spectrum in VASP, 4 runs (100 atoms): 508 to 779 s each on 16 vCPUs (AMD EPYC)."]}